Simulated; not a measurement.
{"formula": "NiPd6Al", "space_group": "Cmmm", "property": "magnetic ground state among collinear orders", "method": {"name": "r²SCAN", "program": "dft", "known_error": "On metals of V to Ni other than oxides and halides in our tests, it told rightly whether a magnet has a net moment or is an antiferromagnet in 82 of 96, made strong magnets' net moments 14% too large on average, and gave moments to 13 of 22 that have no magnetic order. Its competing phases and elements may have used any of our builds. Put on one zero, their energies agreed within 0.13 meV per atom in nine of ten, but about one magnetic run in fifty ended in another state."}, "notes": ["The moments are spins alone, and a site's is that within a sphere whose radius is about 0.4 of its atom's shortest bond.", "A label such as Pd1 counts that element's sites, in the structure's order.", "Plain r²SCAN's moments in the antiferromagnetic metals that we tested were about right where the measured ones are large, but 1 to 2 μB too high where those are about 2 μB or less. Plain r²SCAN also gives moments, small or large, to many metals that have no magnetic order."], "caution": "Some of these results are doubtful; see the notes after them.", "values": {"magnetic_order": "antiferromagnetic", "kind_of_order_is_decided_in_this_method": true, "net_moment_μB_per_formula_unit": 0.0, "site_moments_μB": {"Ni": [1.2, -1.2], "Pd1": [0.07, -0.07, 0.0], "Pd3": [0.13, -0.13]}, "list_of_orders": [{"order": "the ground state's order (spins opposed in none of the Ni–Ni pairs at 4.01 Å and half at 5.36 Å)", "energy_meV_per_magnetic_atom": -11.6}, {"order": "spins opposed in all of the Ni–Ni pairs at 4.01 Å and none at 5.36 Å", "energy_meV_per_magnetic_atom": -9.1}, {"order": "spins opposed in none of the Ni–Ni pairs at 4.01 Å and all at 5.36 Å", "energy_meV_per_magnetic_atom": -6.3}, {"order": "spins opposed in all of the Ni–Ni pairs at 4.01 Å and half at 5.36 Å", "energy_meV_per_magnetic_atom": -4.0}, {"order": "parallel spins", "energy_meV_per_magnetic_atom": 0}]}, "structure": {"cell": {"a": 7.391, "b": 7.785, "c": 3.999}, "sites": [["Ni", "2a", 0, 0, 0], ["Pd", "4e", 0.25, 0.25, 0], ["Pd", "4h", 0.2946, 0, 0.5], ["Pd", "4j", 0, 0.208, 0.5], ["Al", "2b", 0.5, 0, 0]], "relaxed_in": "r²SCAN", "starting_structure": "a calculated one from the Alexandria database"}, "ground_state": {"method": "r²SCAN", "program": "dft", "energy_above_hull_meV_per_atom": 54}, "notes_on_the_results": {"notes": ["By their coarse meshes of k-points, the list's energies can be several meV off.", "Spins are parallel out to 4.00 Å, and opposed in half of the Ni–Ni pairs at 5.37 Å and in half at 6.69 Å. The spins form alternating (110) layers, 5.4 Å apart.", "This is the lowest state found from seven collinear starts. The list's distances and energies, per Ni, are from rougher runs with fewer k-points, on the structure relaxed from parallel spins. With the two compared states relaxed and with the full k-points, this state lies 18.6 meV per Ni below parallel spins. The list leaves out further states, from −3.8 up."]}}